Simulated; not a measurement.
{"formula": "IrSe2", "space_group": "P-1", "property": "effective masses", "method": {"name": "r²SCAN+rVV10 without spin–orbit coupling or phonons, as the bare bands' conductivity masses, averaged over each edge's carriers at 300 K", "program": "The DFT code and BoltzTraP2 26.3.1"}, "notes": ["A carrier's mass is the harmonic mean over directions.", "The distance to the next band is the least at one k-point, among the states within 0.1 eV of the edge.", "Spin–orbit coupling on its heavy atoms can change the masses markedly.", "Coordinates of k are in the reciprocal axes of the conventional cell."], "caution": "Some of these results are doubtful; see the notes after them.", "values": {"electron_mass_mₑ": 1.4, "electron_masses_by_direction_mₑ": {"at 17° from [1−10]": 1.0, "at 23° from the normal to the bc plane": 1.7, "at 13° from the normal to the ab plane": 2.0}, "electron_mass_within_layers_mₑ": 1.3, "electron_density_of_states_mass_mₑ": 3.4, "effective_density_of_conduction_states_at_300_K_per_cm3": 1.6e+20, "conduction_bottom_at": "near k = (0.31, 0.06, 0.13)", "distance_to_the_next_conduction_band_eV": 0.23, "hole_mass_mₑ": 0.51, "hole_masses_by_direction_mₑ": {"at 31° from the normal to the bc plane": 0.22, "at 17° from the normal to the ac plane": 1.3, "at 8° from [10−1]": 1.8}, "hole_mass_within_layers_mₑ": 0.46, "hole_density_of_states_mass_mₑ": 2.0, "effective_density_of_valence_states_at_300_K_per_cm3": 6.9e+19, "valence_top_at": "near k = (−0.14, 0.13, 0.31)", "distance_to_the_next_valence_band_eV": 0.69}, "structure": {"cell": {"a": 3.709, "b": 5.935, "c": 6.179, "alpha": 97.45, "beta": 105.66, "gamma": 96.57}, "sites": [["Ir", "2i", 0.1973, 0.2207, 0.0074], ["Se", "2i", 0.2001, 0.8698, 0.7489], ["Se", "2i", 0.375, 0.6273, 0.2167]], "relaxed_in": "r²SCAN+rVV10", "starting_structure": "a calculated one from the Alexandria database"}, "ground_state": {"method": "r²SCAN+rVV10", "program": "dft", "energy_above_hull_meV_per_atom": 66, "magnetic_order": "none"}, "notes_on_the_results": {"notes": ["HSE06 puts the valence top near k = (0.05, 0.24, −0.03), so the holes' masses may differ from these.", "The gap of these bands, 0.41 eV, is well under HSE06's with spin–orbit coupling, 0.79, so a light band's mass is probably too light.", "The interpolation failed our checks on a uniform k-mesh of 468 points, so these masses are from one of 1,152, with any finer points near the band edges.", "The remaining notes are on the crystal's structure and ground state.", "The crystal lies 66 meV per atom above another structure of this formula, a measured one (COD 9009096) in space group Pnma.", "In r²SCAN+rVV10, a gap as narrow as this crystal's is often half the real one, or less."], "on_the_method": {"known_error": "These bands' gap is far from HSE06's, which our tests don't cover, and a light band's mass can then be off by a factor of two or more."}}, "run_times": {"this_property": ["r²SCAN+rVV10 single point with band energies, 10 runs (6 atoms, 216 k-points): from 7 s (bands at 259 k-points) to 14 s (bands at 780 k-points) on 16 vCPUs (AMD EPYC), summing to 97 s.", "r²SCAN+rVV10 single point with band energies, 2 runs (6 atoms, 216 k-points, bands at 2 k-points): 12 to 14 s each on 4 vCPUs (AMD EPYC).", "BoltzTraP2, band interpolation and Boltzmann transport (6 atoms, 3 bands, 746 irreducible k-points): 23 s on 4 vCPUs (AMD EPYC).", "BoltzTraP2, band interpolation and Boltzmann transport (6 atoms, 3 bands, 2,070 irreducible k-points): 1.7 min on 32 vCPUs (AMD EPYC).", "Together these used 84 vCPU-minutes."]}}